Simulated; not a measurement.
{"formula": "Y3RhO", "space_group": "Cmcm", "property": "relaxed structure and formation energy", "method": {"name": "r²SCAN", "program": "dft", "known_error": "On compounds other than oxides and halides in our tests, it missed measured formation enthalpies by 0.06 eV per atom and volumes by 1.6% on average. Its competing phases and elements may have used any of our builds. Put on one zero, their energies agreed within 0.13 meV per atom in nine of ten, but about one magnetic run in fifty ended in another state."}, "notes": ["A learned potential took the relaxation's first steps, and DFT finished it. No distortion of lower symmetry was looked for, except any that an order of spins or orbitals brings, so the crystal may be unstable against one.", "The hull is built from a list of measured and predicted phases of these elements, in the same method. Most of those were relaxed by a learned potential and then loosely by DFT, which in a few left the potential's cell as it was.", "In our tests the cohesive energies of 22 transition metals missed by 0.4 eV per atom on average, and a compound carries its elements' errors in proportion.", "The states at the Fermi level are averaged over about 0.1 eV.", "A label such as Y1 counts that element's sites, in the structure's order.", "The formation energy is relative to hcp Y (ferromagnetic in r²SCAN, unlike the real metal; the moments lower that metal by about 40 meV per Y atom), fcc Rh and O₂ molecules.", "Our list of phases has no other structure of this formula, so none was compared."], "caution": "Some of these results are doubtful; see the notes after them.", "values": {"formation_energy_eV_per_atom": -1.617, "energy_above_hull_meV_per_atom": 82, "cohesive_energy_eV_per_atom": 5.75, "band_gap_eV": 0.0, "states_at_fermi_level_per_eV_per_atom": 0.64, "unenhanced_sommerfeld_coefficient_mJ_per_K2_per_mol_of_atoms": 1.51, "density_g_per_cm3": 6.3, "volume_Å3_per_atom": 20.32, "magnetic_order": "ferromagnetic", "kind_of_order_is_decided_in_this_method": false, "net_moment_μB_per_formula_unit": 0.28, "dimensions_of_bonding": 3, "is_polar": false, "nearest_neighbours_Å": {"Y–O": 2.42, "Y–Rh": 2.84}, "neighbours": {"Y1": "2 O at 2.42 Å (142° apart), 2 Rh at 2.84 Å and 10 Y (4 at 3.47, 4 at 3.51 and 2 at 3.66 Å)", "Y2": "2 O at 2.52 Å (93° apart), 3 Rh (2 at 2.90 and 1 at 3.18 Å) and 10 Y at 3.37 to 3.66 Å", "Rh": "8 Y (2 at 2.84, 4 at 2.90 and 2 at 3.18 Å)", "O": "6 Y (2 at 2.42 and 4 at 2.52 Å) [OY₆ octahedron, angles 87 to 93°]"}, "shortest_distances_of_other_pairs_Å": {"Rh–Rh": 3.66}, "lowest_mixture_of_other_formulas": [{"formula": "Y7Rh3", "space_group": "Pnma", "share_of_atoms": 0.667, "formation_energy_eV_per_atom": -0.613, "structure_is_by_analogy": true}, {"formula": "Y2O3", "space_group": "Ia-3", "share_of_atoms": 0.333, "formation_energy_eV_per_atom": -3.871, "structure_is_from": "the Materials Project"}], "energy_above_that_mixture_meV_per_atom": 82}, "structure": {"cell": {"a": 3.664, "b": 12.139, "c": 9.134}, "sites": [["Y", "4c", 0, 0.0655, 0.25], ["Y", "8f", 0, 0.3666, 0.0657], ["Rh", "4c", 0, 0.7444, 0.25], ["O", "4a", 0, 0, 0]], "relaxed_in": "r²SCAN", "before_relaxation": {"source": "a calculated one from the Alexandria database", "space_group": "Cmcm", "cell": {"a": 3.681, "b": 12.218, "c": 9.17}, "sites": [["Y", "4c", 0, 0.0638, 0.25], ["Y", "8f", 0, 0.3657, 0.0643], ["Rh", "4c", 0, 0.7458, 0.25], ["O", "4a", 0, 0, 0]]}}, "notes_on_the_results": {"notes": ["The magnetic order is undecided, since a rougher run with opposed spins, which are slight within the atomic spheres, ended near or below parallel spins and wasn't followed up. DFT often gives a metal weak moments that the real one lacks, so this one's may not be real."]}, "run_times": {"relaxation_and_ground_state": ["The learned potential PET-MAD, first guess at the structure, which DFT may not use (10 atoms): 13 s on 4 vCPUs (AMD EPYC).", "r²SCAN single point, 9 runs (10 atoms): from 9 s (160 k-points, light settings) to 42 s (160 k-points, spin-polarised, light settings) on 4 vCPUs (AMD EPYC), summing to 4.0 min.", "r²SCAN single point, 4 runs (spin-polarised): from 16 s (20 atoms, 80 k-points, light settings) to 26 s (20 atoms, 96 k-points, light settings) on 16 vCPUs (AMD EPYC), summing to 85 s.", "r²SCAN relaxation (10 atoms, 180 k-points, spin-polarised, 6 steps): 26 s on 16 vCPUs (AMD EPYC).", "r²SCAN single point with band energies (10 atoms, 432 k-points, bands at 209 k-points, spin-polarised): 29 s on 16 vCPUs (AMD EPYC).", "Together these used 54 vCPU-minutes."]}}